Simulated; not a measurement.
{"material": "amorphous Al₀.₇Nb₀.₃O₁.₈ on monolayer WS₂", "family": "amorphous insulators on monolayer channels", "design": {"channel": "WS2", "host": "Al", "guest": "Nb", "share": 0.3, "nitrogen": 0}, "what": "one cell of amorphous Al₀.₇Nb₀.₃O₁.₈", "formula": "Al28Nb12O72", "method": "Quenched from the melt with the learned potential PET-MAD, which also gave the vibrations, and relaxed with its cell in r²SCAN (our DFT code). The gap with vibrations is from one snapshot, so its difference from the gap at rest is noisy. A gap is at Γ. It passes over one filled level for every 20 anions, and up to as many empty ones that are spread over fewer than ten atoms. Our DFT code is version 0.2.0, and VASP is version 6.6.1, in our patched build r10. PET-MAD gives forces in two ways, as the gradient of its energy and by a quicker direct prediction, which needn't agree with it. This cell was quenched with the gradient, and the glasses in the method's own check against measurements with the direct forces. The optical permittivity is from r²SCAN in VASP.", "check_against_measurements": {"summary": "This method failed its check, against 20 barriers for holes by photoemission on MoS₂ and WS₂ of one or more layers. A change of insulator was 1.31 eV off (root mean square), where 0.5 was allowed and predicting no change gives 1.28. The values were 1.0 eV off, and the worst, one each of TiO₂ and ZnO, 2.5 eV. Three changes of channel on silica were 0.95 eV off, against 0.57. Six conduction edges by internal photoemission were from 0.4 eV too low to 1.4 eV too high. These figures are from before hydrogen was tethered to the anions in the melt. The channel's gap, which the barrier for electrons subtracts, is unchecked, as are the density, the permittivity and the bonds.", "properties": {}}, "caveats": ["By our own rule, a cell is partly crystallised if its cations' strongest Bragg peak is over half a perfect crystal's. Glassy ones have 0.15 to 0.4 of it, and some lie between.", "The hybrid's gaps of these glasses can miss those of real films by about 2 eV either way. Silica's is 9.9 eV against a measured 8.9 (Afanas'ev and Stesmans, 2000)."], "quench_ps": 13.8, "partly_crystallised": false, "density_g_cm3": 3.486, "optical_permittivity_zz": 3.327, "gap_ev": {"r2scan": 3.864, "hse06": 5.013, "dielectric_dependent_pbe0": 6.277, "dielectric_dependent_pbe0_with_vibrations": 6.159}, "cations": {"Al": {"anions_around": 4.5, "median_bond_angstrom": 1.809}, "Nb": {"anions_around": 5.667, "median_bond_angstrom": 1.963}}, "largest_force_left_ev_angstrom": 0.021, "structure_from_learned_potential": {"lattice_angstrom": [[11.331, 0.0, 0.0], [0.0, 11.331, 0.0], [0.0, 0.0, 11.331]], "sites_fractional": [["O", 0.5328, 0.9417, 0.9499], ["O", 0.7264, 0.9076, 0.1171], ["O", 0.1378, 0.0669, 0.6766], ["Al", 0.0193, 0.8018, 0.1937], ["Al", 0.2522, 0.2613, 0.7563], ["O", 0.8871, 0.2941, 0.7201], ["O", 0.5334, 0.3108, 0.9301], ["Al", 0.8187, 0.4398, 0.6886], ["Al", 0.0825, 0.5928, 0.0132], ["O", 0.0211, 0.1827, 0.2225], ["Al", 0.907, 0.9075, 0.7483], ["O", 0.236, 0.9215, 0.947], ["O", 0.1129, 0.4475, 0.9395], ["Al", 0.4519, 0.6608, 0.9166], ["Al", 0.6383, 0.8777, 0.8569], ["Al", 0.2457, 0.0887, 0.5672], ["Nb", 0.2051, 0.7062, 0.4517], ["O", 0.5146, 0.525, 0.8079], ["Al", 0.0016, 0.3664, 0.8416], ["O", 0.378, 0.4065, 0.4057], ["O", 0.4117, 0.7581, 0.0289], ["O", 0.3278, 0.6343, 0.3212], ["Nb", 0.5513, 0.1189, 0.9065], ["Al", 0.0166, 0.1761, 0.6639], ["O", 0.7714, 0.329, 0.1099], ["O", 0.9515, 0.4996, 0.7625], ["O", 0.3458, 0.6732, 0.8051], ["Al", 0.5219, 0.3605, 0.7732], ["O", 0.3426, 0.6162, 0.5429], ["O", 0.2155, 0.5473, 0.1058], ["O", 0.0912, 0.6819, 0.883], ["O", 0.1802, 0.5285, 0.7088], ["O", 0.7931, 0.4912, 0.2784], ["O", 0.9744, 0.869, 0.0503], ["O", 0.1153, 0.1169, 0.9846], ["Nb", 0.6639, 0.3084, 0.256], ["Al", 0.7481, 0.783, 0.2093], ["O", 0.8734, 0.0911, 0.0473], ["O", 0.9362, 0.2848, 0.9633], ["O", 0.5962, 0.7269, 0.8635], ["O", 0.573, 0.5881, 0.4303], ["Al", 0.6625, 0.3042, 0.5497], ["O", 0.3187, 0.3879, 0.8296], ["O", 0.2247, 0.0855, 0.4143], ["O", 0.9067, 0.0672, 0.7128], ["O", 0.2723, 0.0524, 0.1555], ["Nb", 0.3908, 0.9171, 0.0682], ["Al", 0.3914, 0.3174, 0.5239], ["O", 0.5923, 0.962, 0.515], ["O", 0.4341, 0.4108, 0.6425], ["Nb", 0.9441, 0.1544, 0.3695], ["O", 0.8989, 0.0052, 0.4255], ["O", 0.5866, 0.4317, 0.1665], ["O", 0.827, 0.6474, 0.4923], ["O", 0.7215, 0.1826, 0.8602], ["Al", 0.7907, 0.1703, 0.7252], ["Al", 0.2675, 0.1415, 0.0165], ["O", 0.0113, 0.2097, 0.509], ["Al", 0.7876, 0.2145, 0.9985], ["O", 0.6941, 0.7975, 0.3567], ["O", 0.042, 0.9231, 0.8345], ["Nb", 0.2751, 0.4309, 0.9952], ["O", 0.0732, 0.9348, 0.2643], ["O", 0.7111, 0.1615, 0.5939], ["O", 0.3805, 0.0229, 0.6084], ["O", 0.7026, 0.6564, 0.1294], ["O", 0.4988, 0.9516, 0.1841], ["O", 0.9347, 0.5577, 0.06], ["O", 0.8896, 0.7519, 0.2445], ["O", 0.2964, 0.8362, 0.2032], ["Al", 0.242, 0.6824, 0.1965], ["Al", 0.822, 0.7149, 0.63], ["Al", 0.6304, 0.0336, 0.1786], ["Nb", 0.739, 0.9285, 0.4407], ["O", 0.7909, 0.4193, 0.5345], ["O", 0.6899, 0.5036, 0.9551], ["Al", 0.0511, 0.6317, 0.7345], ["Nb", 0.7289, 0.5375, 0.4251], ["O", 0.8103, 0.2398, 0.3386], ["Al", 0.4209, 0.5509, 0.4113], ["O", 0.7076, 0.0237, 0.3145], ["Al", 0.8444, 0.9419, 0.0193], ["O", 0.1245, 0.7331, 0.0915], ["O", 0.1188, 0.7008, 0.3079], ["O", 0.2771, 0.2913, 0.0681], ["Al", 0.0982, 0.8292, 0.9526], ["Nb", 0.2246, 0.9716, 0.2935], ["O", 0.6641, 0.3708, 0.7007], ["Al", 0.655, 0.5879, 0.8242], ["O", 0.2488, 0.8598, 0.4432], ["O", 0.5156, 0.2228, 0.5273], ["O", 0.7909, 0.867, 0.6147], ["O", 0.602, 0.002, 0.7616], ["O", 0.6304, 0.3712, 0.4077], ["O", 0.2761, 0.1408, 0.849], ["O", 0.5009, 0.1971, 0.7556], ["Nb", 0.3367, 0.5471, 0.7014], ["O", 0.7933, 0.9006, 0.8726], ["O", 0.9403, 0.7476, 0.7208], ["O", 0.4194, 0.1022, 0.0096], ["Al", 0.1585, 0.0303, 0.8437], ["Al", 0.0023, 0.1755, 0.0659], ["Al", 0.5553, 0.4341, 0.0164], ["O", 0.2805, 0.2401, 0.602], ["O", 0.1054, 0.6835, 0.5768], ["O", 0.6528, 0.1236, 0.0466], ["Nb", 0.786, 0.5195, 0.1079], ["O", 0.7494, 0.595, 0.7063], ["O", 0.5735, 0.1825, 0.2413], ["O", 0.0988, 0.2777, 0.7578], ["O", 0.4255, 0.523, 0.0068], ["Nb", 0.5321, 0.0754, 0.6178]]}, "structure_after_r2scan": {"lattice_angstrom": [[11.407, -0.372, -0.179], [-0.372, 11.364, 0.119], [-0.179, 0.119, 11.121]], "sites_fractional": [["O", 0.5277, 0.9428, 0.9497], ["O", 0.7323, 0.9053, 0.1158], ["O", 0.1376, 0.0563, 0.6779], ["Al", 0.0144, 0.7731, 0.1957], ["Al", 0.2455, 0.2629, 0.7524], ["O", 0.8767, 0.3095, 0.7331], ["O", 0.535, 0.3086, 0.9252], ["Al", 0.8131, 0.4487, 0.6957], ["Al", 0.0909, 0.5888, 0.0064], ["O", 0.0148, 0.1703, 0.2266], ["Al", 0.9034, 0.909, 0.7521], ["O", 0.2347, 0.924, 0.9518], ["O", 0.117, 0.4462, 0.9337], ["Al", 0.4497, 0.6738, 0.9384], ["Al", 0.6345, 0.8817, 0.8602], ["Al", 0.2466, 0.0804, 0.5699], ["Nb", 0.1965, 0.6996, 0.4445], ["O", 0.5177, 0.5174, 0.801], ["Al", 0.0011, 0.3666, 0.8326], ["O", 0.3679, 0.4077, 0.3979], ["O", 0.3916, 0.7531, 0.054], ["O", 0.3173, 0.6406, 0.3118], ["Nb", 0.5552, 0.1201, 0.9059], ["Al", 0.0235, 0.1585, 0.6529], ["O", 0.7717, 0.3424, 0.1059], ["O", 0.9561, 0.5088, 0.7577], ["O", 0.3576, 0.6704, 0.8106], ["Al", 0.5222, 0.3591, 0.7664], ["O", 0.3412, 0.6131, 0.5381], ["O", 0.2296, 0.5559, 0.09], ["O", 0.0991, 0.6884, 0.8802], ["O", 0.1853, 0.5314, 0.7115], ["O", 0.7843, 0.491, 0.2781], ["O", 0.9712, 0.8543, 0.0539], ["O", 0.1195, 0.115, 0.9935], ["Nb", 0.6677, 0.3087, 0.2525], ["Al", 0.7378, 0.7732, 0.199], ["O", 0.8745, 0.089, 0.0425], ["O", 0.9444, 0.285, 0.9671], ["O", 0.5915, 0.7295, 0.8765], ["O", 0.566, 0.5893, 0.4209], ["Al", 0.6614, 0.309, 0.5488], ["O", 0.3148, 0.3884, 0.8283], ["O", 0.2136, 0.082, 0.4159], ["O", 0.9025, 0.0711, 0.7153], ["O", 0.2819, 0.0553, 0.1625], ["Nb", 0.3935, 0.9335, 0.0833], ["Al", 0.3871, 0.3162, 0.5172], ["O", 0.6006, 0.9792, 0.4947], ["O", 0.4259, 0.4072, 0.64], ["Nb", 0.9222, 0.1451, 0.3631], ["O", 0.9056, 0.9933, 0.4654], ["O", 0.5668, 0.4054, 0.165], ["O", 0.8184, 0.6567, 0.4907], ["O", 0.7222, 0.1823, 0.8616], ["Al", 0.7944, 0.1752, 0.7275], ["Al", 0.2736, 0.1474, 0.0229], ["O", 0.0029, 0.2018, 0.502], ["Al", 0.7938, 0.2211, 0.0031], ["O", 0.7082, 0.8067, 0.348], ["O", 0.0336, 0.929, 0.8463], ["Nb", 0.2795, 0.4322, 0.9915], ["O", 0.0601, 0.9159, 0.264], ["O", 0.7094, 0.1693, 0.5943], ["O", 0.3809, 0.0173, 0.6013], ["O", 0.672, 0.6505, 0.1255], ["O", 0.5168, 0.951, 0.1897], ["O", 0.9419, 0.5547, 0.0468], ["O", 0.8709, 0.7018, 0.2027], ["O", 0.2969, 0.8498, 0.2108], ["Al", 0.2784, 0.6958, 0.1637], ["Al", 0.8213, 0.7147, 0.633], ["Al", 0.6551, 0.0348, 0.1871], ["Nb", 0.75, 0.9277, 0.4515], ["O", 0.788, 0.4319, 0.537], ["O", 0.6946, 0.5106, 0.9586], ["Al", 0.0562, 0.6394, 0.7304], ["Nb", 0.719, 0.5402, 0.4219], ["O", 0.8196, 0.2598, 0.3402], ["Al", 0.4099, 0.5546, 0.4046], ["O", 0.7676, 0.0359, 0.3071], ["Al", 0.8526, 0.9382, 0.0193], ["O", 0.1287, 0.7288, 0.0977], ["O", 0.0847, 0.6906, 0.3234], ["O", 0.2825, 0.2954, 0.0738], ["Al", 0.0964, 0.8285, 0.9585], ["Nb", 0.2097, 0.9694, 0.2975], ["O", 0.6597, 0.3728, 0.6971], ["Al", 0.6492, 0.5957, 0.8304], ["O", 0.2416, 0.8573, 0.4366], ["O", 0.5092, 0.2246, 0.5249], ["O", 0.7765, 0.861, 0.6227], ["O", 0.6018, 0.0002, 0.7567], ["O", 0.6281, 0.3731, 0.4045], ["O", 0.2738, 0.1483, 0.8528], ["O", 0.5024, 0.1901, 0.7524], ["Nb", 0.3413, 0.5468, 0.7023], ["O", 0.7908, 0.8989, 0.8729], ["O", 0.9465, 0.758, 0.7145], ["O", 0.422, 0.1026, 0.0137], ["Al", 0.1583, 0.0311, 0.8521], ["Al", 0.0072, 0.1737, 0.0651], ["Al", 0.5594, 0.4333, 0.0125], ["O", 0.2772, 0.2331, 0.5999], ["O", 0.1093, 0.6838, 0.58], ["O", 0.6581, 0.1292, 0.0535], ["Nb", 0.7959, 0.5439, 0.1125], ["O", 0.7481, 0.5995, 0.7166], ["O", 0.5968, 0.1645, 0.2626], ["O", 0.0918, 0.2717, 0.7496], ["O", 0.435, 0.525, 0.0062], ["Nb", 0.5346, 0.075, 0.6093]]}, "run_times": ["r²SCAN and HSE06 on the channel in our DFT code, 2 runs (3 to 12 atoms): 22 to 28 s each on 16 vCPUs (AMD EPYC, Intel Xeon).", "melt and quench of the film with PET-MAD, 16 runs (135 atoms): 810 to 2,739 s each on 4 vCPUs (AMD EPYC, Intel Xeon).", "relaxation of the sheet on the film with PET-MAD and D3, 16 runs (171 atoms): 274 to 690 s each on 4 vCPUs (AMD EPYC, Intel Xeon).", "r²SCAN+rVV10 relaxation of the stack in our DFT code, 16 runs (171 atoms): 51 to 318 s each on 16 vCPUs (AMD EPYC, Intel Xeon).", "melt, quench and vibrations of the glass with PET-MAD, on its energy's gradient, 6 runs (112 atoms): 5,863 to 6,122 s each on 4 vCPUs (AMD EPYC).", "r²SCAN relaxation of the glass in our DFT code, 6 runs (112 atoms): 132 to 457 s each on 16 vCPUs (AMD EPYC).", "levels of the glass in our DFT code, once with HSE06 and twice with dielectric-dependent PBE0, 6 runs (112 atoms): 163 to 801 s each on 16 vCPUs (AMD EPYC, Intel Xeon)."]}